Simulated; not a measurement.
{"formula": "Rb2NiAs2", "space_group": "Cmcm", "property": "spin–orbit splittings at the band edges", "method": {"name": "r²SCAN with spin–orbit coupling", "program": "dft", "known_error": "In our tests on 11 semiconductors with no atom heavier than tellurium, r²SCAN's split-off energies were typically 5% under the measured ones (in Carrier and Wei, arXiv:cond-mat/0403409), while its gaps are usually too narrow, and its spin splittings have had only one test against measurement (Sakano et al., arXiv:1205.3005)."}, "notes": ["The bands, and so the gap, were made self-consistent with spin–orbit coupling, with no atom moved.", "The crystal has an inversion, which with time reversal keeps every level twofold, so no band's spins are split.", "Coordinates of k are in the reciprocal axes of the conventional cell."], "caution": "The crystal's structure or ground state is in some doubt; see the notes after the results.", "values": {"r²SCAN_gap_without_the_coupling_eV": 0.47, "r²SCAN_gap_with_the_coupling_eV": 0.47, "valence_top_at": "Γ", "conduction_bottom_at": "near k = (0.49, 0, 0)", "valence_spin_splitting_meV": 0, "valence_spin_splitting_coefficient_α_eV_Å": 0, "conduction_spin_splitting_meV": 0, "conduction_spin_splitting_coefficient_α_eV_Å": 0}, "structure": {"cell": {"a": 6.802, "b": 14.059, "c": 5.885}, "sites": [["Rb", "4c", 0, 0.2085, 0.25], ["Rb", "4c", 0, 0.5952, 0.25], ["Ni", "4a", 0, 0, 0], ["As", "8g", 0.1776, 0.9031, 0.25]], "relaxed_in": "r²SCAN+rVV10", "starting_structure": "a calculated one from the Materials Project"}, "ground_state": {"method": "r²SCAN+rVV10", "program": "dft", "energy_above_hull_meV_per_atom": 0, "magnetic_order": "none"}, "notes_on_the_results": {"notes": ["Without the coupling, neither edge is a threefold level that lies clear of the other bands, so no split-off energy is given.", "The remaining notes are on the crystal's structure and ground state.", "In r²SCAN+rVV10, a gap as narrow as this crystal's is often half the real one, or less."]}, "run_times": {"this_property": ["r²SCAN single point, 2 runs (10 atoms): 9 s (36 k-points) and 21 s (160 k-points) on 4 vCPUs (Intel Xeon).", "r²SCAN single point with band energies (10 atoms, 96 k-points, bands at 97 k-points): 14 s on 16 vCPUs (Intel Xeon).", "r²SCAN single point with band energies, 2 runs (10 atoms, 96 k-points): 28 s (bands at 26 k-points) and 28 s (bands at 15 k-points) on 4 vCPUs (Intel Xeon).", "r²SCAN+SOC single point with band energies (10 atoms, 48 k-points, with a search for the band edges over many further k-points): 23 s on 16 vCPUs (Intel Xeon).", "Together these used 16 vCPU-minutes."]}}